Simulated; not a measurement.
{"formula": "YbAl3AmO7", "space_group": "Cmm2", "property": "Bader charges", "method": {"name": "r²SCAN, with Bader's analysis of the density", "program": "our DFT code", "known_error": "In our tests on over 100 crystals, our DFT code's and VASP's mean charges of an element differed by 0.01 e in the median, and by about 0.3 e at most, in perchlorates, where our DFT code's match a calculation with all the electrons."}, "notes": ["Sites are numbered by element in the order of the structure's list, and are given only where an element's atoms differ by 0.05 e or more.", "A Bader charge is not an oxidation state: in a salt it's usually smaller, and in an alloy it also counts how the atoms share the space.", "Our own script averages the atoms' charges, and gives any maximum of the density on a bond between two like atoms of a non-metal or metalloid to those atoms.", "Electrons between the atoms, as in an electride, count as an atom's unless the density has a maximum there.", "The values leave out spin–orbit coupling.", "The remaining notes are on the crystal's structure and ground state.", "Nearly all the compounds of Am from which the hull is built are copies of like elements' compounds, so a missing competing phase is likelier than usual.", "r²SCAN binds trivalent Yb too weakly, by about 0.6 eV for each Yb atom beyond its usual error, and divalent YbCl₂ by 0.4, in our tests against measurement. It also puts Yb's filled 4f levels too high, which narrows the gap of a compound of divalent Yb or closes it.", "A partly filled 5f shell has several states in r²SCAN, and a calculation can end in one that is up to 0.1 eV per atom above the lowest, with another gap and another ranking of the magnetic orders. In our tests against measurement, r²SCAN bound trivalent americium too weakly, by about 0.8 eV for each Am atom, and tetravalent by 0.4. So it can make americium divalent where it really isn't.", "The ground state's moments on americium are the spins alone, without the orbital moments that spin–orbit coupling brings. In trivalent americium, the usual kind, the orbital moment cancels the spin, so americium may really have no moment.", "r²SCAN can give a metal moments that are too large, or that the real one lacks, and can choose the wrong order."], "caution": "The crystal's structure or ground state is in some doubt; see the notes after the results.", "structure": {"cell": {"a": 10.876, "b": 11.07, "c": 5.124}, "sites": [["Yb", "4d", 0.1591, 0, 0], ["Al", "4c", 0.25, 0.25, 0.4734], ["Al", "4d", 0.3517, 0, 0.443], ["Al", "4e", 0, 0.1405, 0.5215], ["Am", "4e", 0, 0.3378, 0.9716], ["O", "2a", 0, 0, 0.6765], ["O", "2b", 0, 0.5, 0.3158], ["O", "4d", 0.3503, 0, 0.7808], ["O", "4e", 0, 0.1336, 0.1827], ["O", "8f", 0.1244, 0.2143, 0.6708], ["O", "8f", 0.2173, 0.3769, 0.2795]], "relaxed_in": "r²SCAN", "starting_structure": "a guess, made by putting other elements into another crystal's structure, with its cell estimated from like compounds, by learned potentials and a fit to DFT's volumes"}, "values": {"mean_charges_e": {"Yb": 1.94, "Al": 2.55, "Am": 1.92, "O": -1.64}, "charges_of_unlike_sites_e": {"O1": -1.68, "O2": -1.66, "O3": -1.58, "O4": -1.58, "O5": -1.67, "O6": -1.67}, "mean_basin_volumes_Å3": {"Yb": 14.2, "Al": 3.5, "Am": 19.4, "O": 15.8}}, "ground_state": {"method": "r²SCAN", "program": "our DFT code", "energy_above_hull_meV_per_atom": 0, "magnetic_order": "ferromagnetic", "kind_of_order_is_decided_in_this_method": false}, "notes_on_the_results": {"notes": ["The remaining notes are on the crystal's structure and ground state.", "The magnetic order is undecided, since the lowest states are too close to rank with confidence.", "The ground state's Fermi level lies less than 0.1 eV above a gap of about 0.3 eV, with 2 electrons between them for every 24 atoms, and less than 0.1 eV below a gap of about 0.9 eV, with 2 holes between them for every 24 atoms. r²SCAN puts the filled 5f levels of americium too high and the empty ones too low, which can close a gap, and then makes its magnetic order unreliable. Such salts are usually insulators, so the real crystal may well have a gap."]}, "run_times": {"this_property": ["Our DFT code, r²SCAN single point with Bader charges (24 atoms, 384 k-points, spin-polarised): 8.7 min on 16 vCPUs (Intel Xeon)."]}}